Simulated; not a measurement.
{"formula": "CrHfVO6", "space_group": "P4_2nm", "property": "Bader charges", "method": {"name": "r²SCAN+U (U = 1 eV on Cr and 1 eV on V), with Bader's analysis of the density", "program": "our DFT code", "known_error": "In our tests on over 100 crystals, our DFT code's and VASP's mean charges of an element differed by 0.01 e in the median, and by about 0.3 e at most, in perchlorates, where our DFT code's match a calculation with all the electrons."}, "notes": ["Sites are numbered by element in the order of the structure's list, and are given only where an element's atoms differ by 0.05 e or more.", "A Bader charge is not an oxidation state: in a salt it's usually smaller, and in an alloy it also counts how the atoms share the space.", "Our own script averages the atoms' charges, and gives any maximum of the density on a bond between two like atoms of a non-metal or metalloid to those atoms.", "The values leave out spin–orbit coupling.", "The remaining notes are on the crystal's structure and ground state.", "In our tests on oxides, the gap in r²SCAN with a U missed measured ones by 0.5 eV on average, and was about as often too wide as too narrow.", "r²SCAN+U can choose the wrong magnetic order, or give one to a crystal that really has none."], "values": {"mean_charges_e": {"Cr": 1.94, "Hf": 2.73, "V": 2.42, "O": -1.18}, "charges_of_unlike_sites_e": {"O1": -1.2, "O2": -1.15, "O3": -1.19}, "mean_basin_volumes_Å3": {"Cr": 7.7, "Hf": 9.9, "V": 6.2, "O": 12.0}}, "structure": {"cell": {"a": 4.622, "c": 8.989}, "sites": [["Cr", "2a", 0, 0, 0], ["Hf", "2a", 0, 0, 0.3298], ["V", "2a", 0, 0, 0.6632], ["O", "4c", 0.1838, 0.1838, 0.8286], ["O", "4c", 0.1962, 0.1962, 0.5178], ["O", "4c", 0.2081, 0.2081, 0.1627]], "relaxed_in": "r²SCAN+U (U = 1 eV on Cr and 1 eV on V)", "starting_structure": "a calculated one from the Alexandria database"}, "ground_state": {"method": "r²SCAN+U", "program": "our DFT code", "energy_above_hull_meV_per_atom": 95, "magnetic_order": "ferromagnetic"}, "run_times": {"this_property": ["Our DFT code, r²SCAN+U single point with Bader charges (18 atoms, 256 k-points, spin-polarised): 60 s on 16 vCPUs (Intel Xeon)."]}}